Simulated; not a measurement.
{"formula": "GaTaO4", "space_group": "P2/c", "property": "point defect", "of": {"defect": "W on Ta's site"}, "method": {"name": "DD-RSH-CAM supercell at one k-point, with the atoms relaxed from where r²SCAN left them after a search in PBEsol, and corrected for its size, with r²SCAN's changes of energy in a larger supercell of 192 atoms", "program": "VASP 6.6.1, with our DFT code for the band gap and the permittivities, and pydefect 0.10.1 for the correction", "known_error": "Seventeen donors' levels were 0.19 eV from measured ones on average, but the six deeper than 0.1 eV were 0.4 off and the worst 1.7; those tests had no larger supercell and no relaxation in the hybrid."}, "notes": ["Charges from +1 to −3 were calculated, in a supercell of 96 atoms whose images lie 10.7 Å apart. There, at one mean-value k-point, away from Γ, VASP relaxed 26 defect structures with PBEsol, and then, with r²SCAN, the best at each charge that the defect held. A relaxation stops, often at its first step in the second functional, once it is predicted to gain under 4 meV more in the first or 8 meV in the second, and that gain is counted. One that runs out of steps may have up to 50 meV left. The size correction (after Kumagai and Oba) uses a static permittivity of 19 to 26 by axis.", "VASP then relaxed the perfect cell and five of the defect's structures in DD-RSH-CAM, on the same lattice. The perfect cell's atoms moved by up to 0.02 Å, which gained 0.19 eV, and the defect's structures were given the same moves beforehand. The valence-band top is the perfect cell's highest level, moved by r²SCAN's step from its k-point to the true top. The gap of 6.35 eV is DD-RSH-CAM's by our DFT code on r²SCAN's structure, plus the 0.09 eV by which relaxing widened it at the cell's k-point. These values leave out spin–orbit coupling, which hardly changes the ground state's gap. DD-RSH-CAM's share of exact exchange falls from 100% at short range to 22% at long range, which is the inverse of the crystal's electronic permittivity, and is half way between at 0.3 Å. Where a band edge is made of d levels whose shell isn't full, DD-RSH-CAM's gap can be far too wide: by 1 to 3 eV in the monoxides from MnO to NiO (Liu et al., 2020, J. Phys.: Condens. Matter 32, 015502). In our tests it is 0.7 eV too wide in TiO₂, whose shell is empty, and in LiCoO₂, whose cobalt has no moment, it is 6.5 eV where HSE06 gives 4.2.", "Where W has a partly filled d or f shell, its levels are less sure, since its starting structures and spins come from semilocal functionals, and a hybrid too can misplace such a shell.", "Each charge's spin was chosen at a k-point that splits degenerate levels, and in PBEsol unless another came close there, so a higher one may be the true one. Only the nearest neighbours are listed, so longer bonds may be left out.", "Spin–orbit coupling is left out, though it is strong in the 5d shell of W, so any level or spin that involves that shell is less sure.", "The remaining notes are on the crystal's structure and ground state.", "In a wide-gap oxide of Ti, V, Nb, Ta, Mo or W, the gap in r²SCAN is typically 0 to 15% below the measured edge of absorption, by our tests."], "caution": "Some of these results are doubtful; see the notes after them.", "structure": {"cell": {"a": 4.595, "b": 5.574, "c": 4.966, "beta": 90.53}, "sites": [["Ga", "2e", 0, 0.1617, 0.25], ["Ta", "2f", 0.5, 0.6797, 0.25], ["O", "4g", 0.229, 0.1139, 0.9206], ["O", "4g", 0.2718, 0.386, 0.4194]], "relaxed_in": "r²SCAN", "starting_structure": "a calculated one from the Materials Cloud three-dimensional crystals database, as copied in the data set Massive Atomic Diversity"}, "values": {"host_band_gap_eV": 6.35, "stable_charges": [1, 0, -1, -2, -3], "transition_levels": [{"charges": "+1/0", "above_valence_band_eV": 4.21, "below_conduction_band_eV": 2.14}, {"charges": "0/-1", "above_valence_band_eV": 4.72, "below_conduction_band_eV": 1.64}, {"charges": "-1/-2", "above_valence_band_eV": 5.53, "below_conduction_band_eV": 0.82}, {"charges": "-2/-3", "above_valence_band_eV": 5.81, "below_conduction_band_eV": 0.54}], "capture_of_a_carrier": {"charge_before": 0, "captures": "hole", "zero_phonon_line_eV": 4.21, "relaxation_energy_eV": 1.1, "mean_phonon_energy_meV": 86, "huang_rhys_factor": 12.8, "classical_barrier_to_nonradiative_capture_eV": 2.2, "emission_peak_if_radiative_eV": 3.11, "emission_width_at_300_K_eV": 0.75}}, "ground_state": {"method": "r²SCAN", "program": "our DFT code", "energy_above_hull_meV_per_atom": 0, "magnetic_order": "none"}, "notes_on_the_results": {"notes": ["With r²SCAN, VASP also relaxed the states that are stable or nearly so in a larger supercell, of 192 atoms whose images lie 13.5 Å apart, and corrected them likewise. That changed their energies by 0.00 eV at +1, 0.00 eV at 0, +0.01 eV at −1, +0.03 eV at −2 and +0.11 eV at −3. DD-RSH-CAM wasn't run in that cell, and its energies at those charges are given the same changes.", "As the Fermi level rises through the gap, the defect's charge goes from +1 to 0, then −1, then −2, then −3. (+1/0) lies 4.21 eV above the valence-band top and 2.14 eV below the conduction-band bottom. (0/−1) lies 4.72 eV above the valence-band top and 1.64 eV below the conduction-band bottom. (−1/−2) lies 5.53 eV above the valence-band top and 0.82 eV below the conduction-band bottom. (−2/−3) lies 5.81 eV above the valence-band top and 0.54 eV below the conduction-band bottom.", "Counting from the valence-band top, the study from r²SCAN's energies, in HSE06's gap of 5.1 eV, has (+1/0) at 3.87 eV; (0/−1) at 4.35 eV; (−1/−2) at 4.65 eV; (−2/−3) at 5.00 eV. That puts (+1/0) 1.28 eV, (0/−1) 0.79 eV, (−1/−2) 0.50 eV and (−2/−3) 0.14 eV below HSE06's conduction-band bottom.", "At a charge of +1, it has 6 O at 1.81 to 2.07 Å, where Ta had 6 O at 1.89 to 2.12 Å. At a charge of 0, with one unpaired electron and 88% of the atoms' spin on one W, it has 6 O at 1.86 to 2.07 Å, where Ta had 6 O at 1.89 to 2.12 Å. At a charge of −1, with two unpaired electrons and 90% of the atoms' spin on one W, it has 6 O at 1.96 to 2.09 Å, where Ta had 6 O at 1.89 to 2.12 Å. At a charge of −2, with one unpaired electron and 80% of the atoms' spin on one W, it has 6 O at 1.95 to 2.13 Å, where Ta had 6 O at 1.89 to 2.12 Å, and lies 0.3 Å off the site. At a charge of −3, it has 6 O at 2.02 to 2.12 Å, where Ta had 6 O at 1.89 to 2.12 Å, and lies 0.3 Å off the site.", "The defect's own relaxation in DD-RSH-CAM gained 0.03 eV at +1, 0.01 eV at 0, 0.07 eV at −1, 0.04 eV at −2 and 0.05 eV at −3.", "At a charge of 0 the defect can capture a hole from the valence-band top, which frees 4.21 eV. The atoms then move, by 1.9 amu^½ Å in mass-weighted distance, and give 1.10 eV to phonons, so the emission peaks at 3.11 eV. Of that relaxation, 0.35 eV is the correction for the cell's size, mostly for the ions' polarisation beyond it. The motion and its forces are only those within the cell. By the forces that set off that motion, the phonons' mean energy is 86 meV, and so the Huang–Rhys factor is 13. That makes the band 0.72 eV wide at half its height in the cold, and 0.75 eV at 300 K. The two states' parabolas cross 2.2 eV up, which is the classical barrier to capture without light. Any error in DD-RSH-CAM's gap passes into these energies. Stiff modes rule the phonons' mean energy, so the Huang–Rhys factor is a lower bound. This isn't the light of a transition within W's own d or f shells, which wasn't calculated. This hybrid's light wasn't checked against measurement.", "In r²SCAN another spin lay about as low at a charge of −1. The hybrid may not have been run with that spin, so such a charge may be more stable than it seems here.", "In the study in r²SCAN, the last electron at a charge of −3 is bound hardly more deeply, if at all, than one that traps itself in the perfect crystal, which gains 0.27 eV with its self-interaction avoided. So it may belong or pass to the host, and that charge may not be stable."]}, "run_times": {"this_property": ["Our DFT code, r²SCAN DFPT permittivity and Born charges with their ground state (12 atoms, 72 k-points, further k-points of its own for the field's response): 9 s on 16 vCPUs (AMD EPYC).", "Our DFT code, RPA@r²SCAN dielectric matrix at one q-point with its ground state (12 atoms, 4 k-points, 1,142 empty bands, 150 eV screening cutoff): 16 s on 16 vCPUs (AMD EPYC).", "Our DFT code, DD-RSH-CAM single point (12 atoms, 48 k-points): 25 s on 16 vCPUs (AMD EPYC).", "Our DFT code, DD-RSH-CAM's screened stand-in single point with band energies (12 atoms, 48 k-points, bands at 11 k-points): 72 s on 16 vCPUs (AMD EPYC).", "Our DFT code, r²SCAN single point (12 atoms, 72 k-points): 7 s on 4 vCPUs (Intel Xeon 6975P-C).", "Our DFT code, HSE06 single point with band energies (12 atoms, 48 k-points, bands at 11 k-points): 92 s on 16 vCPUs (AMD EPYC).", "Our DFT code, r²SCAN single point with band energies (12 atoms, 160 k-points, bands at 4 k-points): 10 s on 4 vCPUs (AMD EPYC).", "Our DFT code, r²SCAN DFPT Γ-point phonons, permittivity and Born charges with their ground state (12 atoms, 72 k-points, further k-points of its own for the field's response): 22 s on 16 vCPUs (AMD EPYC).", "pydefect, finite-size charge corrections, 38 runs: 2 to 3 s each on 4 vCPUs, summing to 88 s.", "Its runs, timed or not, include those on the perfect crystal, and the semilocal search for the defect's structures."]}}